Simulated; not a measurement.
{"formula": "Ce2RuAl", "space_group": "P6_3cm", "property": "magnetic moments under pressure", "method": {"name": "r²SCAN, from cells of slightly less and more volume with the shape and atoms relaxed, at 0 K", "program": "dft", "known_error": "In our tests of r²SCAN on three strongly magnetic metals, the net moment's fall with pressure was within 12% of the measured one in two of them, but three times too small in YFe₂, and in 29 crystals whose d ln m/d ln V was 1 or more, another meta-GGA found no magnetic order in half, and typically differed by a factor of two in the rest."}, "notes": ["The remaining notes are on the crystal's structure and ground state.", "r²SCAN leaves the 4f electron of trivalent Ce at the Fermi level, which can make an insulator a metal. A partly filled 4f shell has several states in r²SCAN, and a calculation can end in one that is up to 0.1 eV per atom above the lowest.", "r²SCAN can give a metal moments that are too large, or that the real one lacks, and can choose the wrong order."], "caution": "Some of these results are doubtful; see the notes after them.", "structure": {"cell": {"a": 7.821, "c": 9.847}, "sites": [["Ce", "6c", 0.2543, 0, 0], ["Ce", "6c", 0.4225, 0, 0.3188], ["Ru", "6c", 0.3484, 0, 0.6659], ["Al", "2a", 0, 0, 0.2477], ["Al", "4b", "1/3", "2/3", 0.0848]], "relaxed_in": "r²SCAN", "starting_structure": "a calculated one from the Materials Project"}, "values": {"log_moment_slope_with_log_volume": null, "hydrostatic_bulk_modulus_GPa": 52.4}, "ground_state": {"method": "r²SCAN", "program": "dft", "energy_above_hull_meV_per_atom": 0, "magnetic_order": "ferromagnetic", "kind_of_order_is_decided_in_this_method": false}, "notes_on_the_results": {"notes": ["With 2% less and more volume (steps of 0.02 in ln V), and the shape and atoms relaxed, in the same magnetic order, the pressure changes by +1.02 and −1.07 GPa, which is a bulk modulus of 52.4 GPa. Each 1% of volume changes a by 0.30% and c by 0.40%.", "The integral of the spin density's size, which is 0.29 μB per atom, changes by −29.22% when squeezed and by +12.60% when stretched. Those make no single slope, as where the spin state changes. The squeezed side alone gives a d ln m/d ln V of 14.61 and the stretched side 6.30, and neither counts as a result.", "The remaining notes are on the crystal's structure and ground state.", "The magnetic order is undecided, since the lowest states are too close to rank with confidence."]}, "run_times": {"this_property": ["r²SCAN relaxation in a fixed cell, 6 runs (24 atoms, 245 k-points, spin-polarised): from 6.9 min to 24 min (both of those: 5 steps) on 16 vCPUs, summing to 98 min."]}}